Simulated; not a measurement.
{"formula": "Cd4Te3Se", "space_group": "P-43m", "property": "point defect", "of": {"defect": "F on Te's site"}, "method": {"name": "r²SCAN+rVV10 supercell at one k-point, searched from several starting structures in PBEsol, corrected for its size, and set against HSE06's band edges", "program": "VASP 6.6.1, with our DFT code for the band edges and the permittivity, and pydefect 0.10.1 for the correction", "known_error": "Twenty donors' levels were 0.15 eV from measured ones on average, but the seven deeper than 0.1 eV were 0.4 off and the worst 1.4; formation energies were 0.5 eV off for Schottky and Frenkel pairs, nearly all in halides, and a like calculation of neutral oxygen vacancies was 0.8 eV off."}, "notes": ["Charges from +1 to −1 were calculated, in a supercell of 48 atoms whose images lie 11.1 Å apart. There, at one mean-value k-point, away from Γ, VASP relaxed nine defect structures with PBEsol, and then, with r²SCAN+rVV10, the best at each charge that the defect held. A relaxation stops, often at its first step in the second functional, once it is predicted to gain under 4 meV more in the first or 8 meV in the second, and that gain is counted. One that runs out of steps may have up to 50 meV left. The size correction (after Kumagai and Oba) uses a static permittivity of 10.5.", "F₂ is taken as no richer than at 1000 K and 1 bar, and all else is at 0 K.", "Only the nearest neighbours are listed, so longer bonds may be left out.", "The remaining notes are on the crystal's structure and ground state.", "Without spin–orbit coupling, a narrow gap in r²SCAN+rVV10 of a compound of Sb, Te, Hg or Tl can be too wide as well as too narrow.", "With spin–orbit coupling a gap in r²SCAN+rVV10 is usually too narrow, so it needn't be nearer the real one than the gap without."], "caution": "Some of these results are doubtful; see the notes after them.", "structure": {"cell": {"a": 6.414}, "sites": [["Cd", "4e", 0.2409, 0.2409, 0.2409], ["Te", "3c", 0, 0.5, 0.5], ["Se", "1a", 0, 0, 0]], "relaxed_in": "r²SCAN+rVV10", "starting_structure": "an ordered model of a disordered alloy, made by putting other elements into a structure from the Materials Project or the Crystallography Open Database and relaxing it with the learned potential PET-OMat"}, "values": {"host_band_gap_eV": 1.44, "stable_charges": [1, -1], "transition_levels": [{"charges": "+1/-1", "above_valence_band_eV": 1.19, "below_conduction_band_eV": 0.25}], "formation_energy_with_fermi_level_at_valence_band_top_eV": {"+1": 0.4, "-1": 2.78}, "formation_energy_with_fermi_level_in_mid_gap_eV": 1.12, "growth_for_these_energies": {"favours_the_defect": "most", "chemical_potentials_from_elements_at_0_K_eV": {"F": -3.79, "Te": -1.03}, "in_equilibrium_with": ["the phases into which the crystal would decompose, in its place", "elemental Cd", "solid CdSe from the Materials Project", "solid CdF₂ from the Materials Project"]}}, "ground_state": {"method": "r²SCAN+rVV10", "program": "our DFT code", "energy_above_hull_meV_per_atom": 11, "magnetic_order": "none"}, "notes_on_the_results": {"notes": ["Aligned by the mean electrostatic potential, HSE06's valence-band top lies 0.23 eV below r²SCAN+rVV10's, and its conduction-band bottom 0.20 eV above r²SCAN+rVV10's, whose gap is 1.01 eV with the supercell's settings. These values leave out spin–orbit coupling, which narrows the ground state's gap by 0.23 eV. Unless it is said below, a deep level stays put while those edges move, so its depth changes by that edge's shift.", "The level (+1/−1) takes more than one electron at once (negative U), and there the charge 0 lies 0.24 eV higher by a hydrogen-like estimate.", "At a charge of +1, it has 2 Cd at 2.20 Å, where Te had 4 Cd at 2.81 Å, and lies 0.9 Å off the site. At a charge of −1, it has 2 Cd at 2.21 Å, where Te had 4 Cd at 2.81 Å, and lies 1.3 Å off the site, and 2 Cd atoms have moved 0.9 Å towards the defect's site.", "These energies put the crystal 11 meV per atom above its competing phases of other formulas, which is within the functional's error, so it is taken as level with them, which narrows the chemical potentials' range or fixes them.", "Another form of this crystal is 3 meV per atom lower, so this one may be unstable to a distortion that this supercell can't hold."]}, "run_times": {"this_property": ["Our DFT code, r²SCAN single point, 2 runs (8 atoms): 7 s (32 k-points) and 11 s (128 k-points) on 4 vCPUs (AMD EPYC).", "Our DFT code, r²SCAN single point with band energies, 3 runs (8 atoms): from 4 s (32 k-points, bands at 2 k-points) to 10 s (5×5×5 k-mesh, bands at 4 k-points) on 4 vCPUs (AMD EPYC), summing to 21 s.", "Our DFT code, HSE06 single point (8 atoms, 54 k-points): 25 s on 16 vCPUs (AMD EPYC).", "Our DFT code, r²SCAN DFPT Γ-point phonons, permittivity and Born charges with their ground state (8 atoms, 5×5×5 k-mesh, 7×7×7 k-mesh for the density and further k-points of its own for the field's response): 68 s on 16 vCPUs (AMD EPYC).", "pydefect, finite-size charge corrections, 10 runs: 2 to 3 s each on 4 vCPUs, summing to 22 s.", "Its runs, timed or not, include those on the perfect crystal, and any on an element, but not those behind its hull of competing phases."]}}